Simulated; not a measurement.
{"formula": "LaGaTiO5", "space_group": "C2/c", "property": "spin–orbit splittings at the band edges", "method": {"name": "r²SCAN with spin–orbit coupling", "program": "dft", "known_error": "In our tests on 11 semiconductors with no atom heavier than tellurium, r²SCAN's split-off energies were typically 5% under the measured ones (in Carrier and Wei, arXiv:cond-mat/0403409), while its gaps are usually too narrow, and its spin splittings have had only one test against measurement (Sakano et al., arXiv:1205.3005)."}, "notes": ["The bands, and so the gap, were made self-consistent with spin–orbit coupling, with no atom moved.", "The crystal has an inversion, which with time reversal keeps every level twofold, so no band's spins are split.", "Coordinates of k are in the reciprocal axes of the conventional cell.", "The remaining notes are on the crystal's structure and ground state.", "In a wide-gap oxide of Ti, V, Nb, Ta, Mo or W, the gap in r²SCAN is typically 0 to 15% below the measured edge of absorption, by our tests."], "structure": {"cell": {"a": 6.709, "b": 9.115, "c": 7.216, "beta": 112.3}, "sites": [["La", "4e", 0, 0.3304, 0.25], ["Ga", "4e", 0, 0.6842, 0.25], ["Ti", "4a", 0, 0, 0], ["O", "4e", 0, 0.0655, 0.25], ["O", "8f", 0.1034, 0.2029, 0.5965], ["O", "8f", 0.1937, 0.4435, 0.9256]], "relaxed_in": "r²SCAN", "starting_structure": "a calculated one from the Alexandria database"}, "values": {"r²SCAN_gap_without_the_coupling_eV": 3.35, "r²SCAN_gap_with_the_coupling_eV": 3.35, "valence_top_at": "near k = (0.31, 0.02, −0.25)", "conduction_bottom_at": "Γ", "valence_spin_splitting_meV": 0, "valence_spin_splitting_coefficient_α_eV_Å": 0, "conduction_spin_splitting_meV": 0, "conduction_spin_splitting_coefficient_α_eV_Å": 0}, "ground_state": {"method": "r²SCAN", "program": "dft", "energy_above_hull_meV_per_atom": 30, "magnetic_order": "none"}, "notes_on_the_results": {"notes": ["Without the coupling, neither edge is a threefold level that lies clear of the other bands, so no split-off energy is given."]}, "run_times": {"this_property": ["r²SCAN+SOC single point with band energies (16 atoms, 48 k-points, with a search for the band edges over many further k-points): 14 s on 16 vCPUs (AMD EPYC)."]}}